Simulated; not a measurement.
{"formula": "Zr3S4", "space_group": "Cmmm", "property": "plasma frequency and Fermi velocity", "method": {"name": "r²SCAN", "program": "The DFT code and BoltzTraP2 26.3.1", "known_error": "In our tests on 28 metals, its plasma frequencies missed the measured ones by 13% in the median and were mostly too high, most of all in the magnets Fe and FeSn, at 1.7 and 2.6 times the measured."}, "notes": ["BoltzTraP2 interpolated the bands from 1720 irreducible k-points. The sums over the Fermi surface are at 300 K, without spin–orbit coupling. The plasma frequency is Drude's, unscreened. All electrons are taken to have one mean free path λ, which isn't calculated. Correlations that make electrons heavier are left out."], "structure": {"cell": {"a": 7.351, "b": 10.202, "c": 3.675}, "sites": [["Zr", "2a", 0, 0, 0], ["Zr", "4f", 0.25, 0.25, 0.5], ["S", "4h", 0.2528, 0, 0.5], ["S", "4i", 0, 0.26, 0]], "relaxed_in": "r²SCAN", "starting_structure": "a calculated one from the Materials Project"}, "values": {"plasma_frequency_eV": 5.01, "rms_fermi_velocity_1e5_m_per_s": 6.24, "resistivity_times_mean_free_path_1e-16_ohm_m2": 13.4, "lowest_plasma_frequency_eV": 4.54, "highest_plasma_frequency_eV": 5.75, "resistivity_times_mean_free_path_along_best_axis_1e-16_ohm_m2": 10.8, "resistivity_times_mean_free_path_along_worst_axis_1e-16_ohm_m2": 15.6}, "ground_state": {"method": "r²SCAN", "program": "dft", "energy_above_hull_meV_per_atom": 54, "magnetic_order": "none"}, "notes_on_the_results": {"notes": ["The plasma frequency is 5.75 eV along c, 4.65 along a and 4.54 along b, with a root mean square of 5.01.", "The resistivity times λ is 10.8 × 10⁻¹⁶ Ω m² along c, 14.8 along b and 15.6 along a, with a harmonic mean of 13.4.", "The remaining notes are on the crystal's structure and ground state.", "Another structure of this formula, one from the Materials Project in space group P-1, lies 19 meV per atom below the crystal."]}, "run_times": {"this_property": ["r²SCAN single point with band energies (7 atoms, 336 k-points, bands at 100 k-points): 11 s on 4 vCPUs (AMD EPYC).", "r²SCAN single point with band energies, 6 runs (7 atoms, 336 k-points): from 6 s (bands at 320 k-points) to 17 s (bands at 1,720 k-points) on 16 vCPUs (AMD EPYC), summing to 53 s.", "BoltzTraP2, band interpolation and Boltzmann transport, 4 runs (7 atoms, 5 bands): from 8 s (100 irreducible k-points) to 17 s (1,720 irreducible k-points) on 4 vCPUs (AMD EPYC), summing to 41 s.", "Together these used 18 vCPU-minutes."]}}